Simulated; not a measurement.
{"material": "amorphous SiO₂/largely crystalline HfO₂ with an oxide layer of 50% Ba and 50% Nd", "family": "dipole layers between amorphous silica and largely crystalline hafnia", "design": {"dopant": "Ba", "codopant": "Nd", "share": 50}, "added_cations_1e14_per_cm2": {"Ba": 3.63, "Nd": 3.63}, "method": "Learned potentials made this structure. NEP89 quenched the two films, and PET-MAD relaxed them, and then, with every mass set to 25 u, melted the middle of the stack at 5000 K, held it at 3200 K for 4.5 ps, cooled it to 1400 K in 9 ps and then to 100 K, and relaxed it. r²SCAN in our DFT code at 500 eV (PAW, Γ point, dipole correction) then relaxed it for up to 12 steps, towards 0.12 eV/Å. Atoms tagged 0 stayed where the potentials put them, and those tagged 2 moved as one body. The undoped stacks' and crystalline oxides' values were calculated beforehand in our DFT code, with the same PAW files. A threshold shift is the vacuum step of a blank, which is the same stack with a layer of HfO₂, less this stack's. The learned potential is poor for open 4f shells, so it melted La in place of Nd, and only the DFT relaxation tells the two apart. There Nd is trivalent, with its 4f electrons held in the core, so their levels are left out of the gap.", "check_against_measurements": "This method missed its check: for six elements, differences between mean shifts were 0.32 V off, where 0.25 was allowed and predicting no change gives 0.44. That supports a large change's direction, and not its size. The other quantities are unchecked. No measured shift was compared for Ba. No measured shift was compared for Nd.", "limits": "There is no silicon channel, gate metal or fixed charge, and the layer was put at the interface by hand. The potentials have no explicit long-range electrostatics. PET-MAD's energies favour large dipoles more than r²SCAN's do, so it probably exaggerates differences between layers. The slab's free faces can set its gap. The melt's height is fixed by an assumed volume for each oxide, which the added thickness mostly repeats.", "note": "This is one small glass. Its step scatters from glass to glass by 0.6 to 1.2 V, depending on the layer, so only the mean of many is a prediction. A state's shares are as our DFT code divides it among the atoms, and another division would give other shares.", "caution": "Some of these results are doubtful; see the notes after them.", "zero_of_the_shifts": "The blank only adds HfO₂ to HfO₂, which should shift nothing, yet its vacuum step lies 0.26 ± 0.05 V from that of the stack with no layer, for an unknown cause. So the zero of these shifts is unsure by about that much, and those from the blank were mostly more negative than the measured ones.", "threshold_shift_of_all_cells_V": {"mean": -1.04, "standard_error": 0.076, "cells": 128, "mean_from_the_stack_with_no_layer": -0.775}, "r2SCAN": {"vacuum_step_hafnia_less_silica_eV": -1.388, "slab_gap_eV": 3.472, "highest_filled_state_shares": {"O": 0.94, "Si": 0.0, "Hf": 0.04, "Nd": 0.01, "Ba": 0.01}, "lowest_empty_state_shares": {"O": 0.45, "Si": 0.0, "Hf": 0.55, "Nd": 0.0, "Ba": 0.0}, "threshold_shift_V": -0.204, "largest_force_left_eV_per_angstrom": 0.408, "dopants": {"Ba": {"effective_coordination_number": 5.6, "oxygen_bond_angstrom": 2.71, "share_of_its_oxygens_on_Si": 0.32, "share_of_its_oxygens_on_Hf": 0.68}, "Nd": {"effective_coordination_number": 5.15, "oxygen_bond_angstrom": 2.368, "share_of_its_oxygens_on_Si": 0.47, "share_of_its_oxygens_on_Hf": 0.63}}, "Si_O_Si_bridges": 43, "oxygens_on_one_Si": 10, "O_O_bonds": 0}, "structure_from_the_learned_potentials": {"cell_angstrom": [10.5, 10.5, 29.0], "elements": "O O O Si O Si O Si O O O Si Si O Si O Si O O Si O O O Si Si O O O Si Si O Si O Si O Si O Si O Si O O Si O Si O O O O Si O O O O O O O O O O Si O Si O Si O O O O O Si O O O O O Hf O Hf Hf Hf Hf O O O O Hf O O Hf O O Hf O O Hf O O Hf O O O Hf O O O O Hf O Hf Hf O O O Hf O Hf O Hf O Hf O O Hf O O O O O O O O O O Hf Hf O Hf O Hf O O Hf O Nd O Nd Ba Nd O O O Ba Nd O Ba O O O Ba O O", "tags": "000101100101110000010110110111000110101010011011010010101100001101010001111121112211212122222212221121112121221222111212111222212112112122122112111111111111111111", "positions_angstrom": [[5.747, 2.725, 7.358], [1.735, 3.892, 5.389], [0.318, 4.396, 7.536], [6.48, 2.802, 8.814], [6.294, 5.914, 7.218], [5.097, 2.873, 11.671], [1.805, 3.81, 9.714], [0.259, 4.372, 5.908], [9.318, 0.576, 5.128], [7.316, 4.792, 14.69], [5.131, 6.697, 5.122], [0.627, 8.189, 11.8], [0.803, 4.883, 8.986], [1.622, 1.748, 11.592], [8.843, 1.992, 5.788], [10.344, 5.91, 5.505], [7.461, 5.685, 8.32], [9.013, 8.357, 5.767], [1.593, 8.544, 7.492], [6.905, 8.196, 10.147], [6.5, 4.325, 5.167], [5.592, 8.881, 9.482], [0.154, 8.291, 15.125], [5.953, 2.95, 5.769], [1.613, 7.931, 9.015], [6.708, 8.215, 11.726], [3.918, 0.04, 8.354], [10.039, 5.028, 10.021], [10.122, 5.165, 11.639], [4.228, 8.951, 8.69], [9.634, 3.344, 5.298], [9.035, 6.769, 5.969], [1.346, 0.962, 8.16], [2.021, 3.244, 11.237], [6.213, 3.797, 12.458], [6.416, 5.857, 5.589], [0.543, 8.395, 10.158], [2.049, 9.017, 6.009], [7.202, 1.373, 9.095], [10.226, 0.905, 8.191], [7.194, 6.679, 9.586], [4.352, 7.884, 7.461], [3.193, 3.701, 6.117], [1.53, 6.319, 8.866], [7.605, 4.044, 13.305], [0.735, 9.336, 5.152], [3.043, 8.371, 9.63], [3.552, 3.614, 11.753], [9.304, 1.963, 7.357], [8.115, 0.398, 10.02], [8.743, 6.346, 7.542], [9.842, 10.011, 7.464], [0.836, 4.112, 12.119], [4.4, 3.028, 5.204], [8.031, 9.315, 9.691], [3.531, 5.275, 6.598], [5.463, 3.019, 10.062], [5.021, 1.407, 12.312], [7.236, 1.981, 5.453], [2.794, 10.474, 6.116], [9.833, 9.723, 5.864], [7.792, 6.409, 5.014], [9.654, 9.12, 14.175], [7.925, 0.69, 11.59], [3.943, 6.858, 6.224], [9.684, 0.897, 9.728], [7.516, 4.09, 8.637], [0.234, 6.593, 12.083], [2.828, 7.73, 5.411], [3.059, 2.506, 7.239], [2.815, 0.906, 7.469], [5.825, 7.45, 16.226], [8.783, 0.597, 19.64], [4.134, 8.566, 18.213], [2.656, 5.914, 19.831], [9.319, 3.024, 20.318], [0.513, 5.71, 23.556], [5.617, 3.102, 20.253], [10.491, 0.197, 20.405], [7.725, 7.843, 16.48], [2.264, 8.375, 22.451], [7.512, 5.711, 23.556], [0.76, 4.925, 15.567], [9.609, 5.774, 20.07], [7.513, 6.963, 21.972], [8.116, 8.759, 14.582], [9.262, 8.374, 22.454], [2.654, 7.06, 15.904], [7.51, 4.239, 22.168], [5.759, 3.123, 22.458], [0.511, 9.489, 22.168], [9.26, 4.563, 23.983], [7.513, 0.458, 23.562], [7.51, 1.712, 21.98], [9.072, 6.373, 16.457], [0.512, 0.458, 23.562], [5.766, 9.811, 23.983], [2.262, 4.561, 23.985], [7.509, 2.287, 19.27], [1.229, 0.462, 19.045], [7.515, 9.492, 22.164], [7.949, 2.212, 17.387], [7.564, 5.886, 19.826], [4.696, 9.373, 14.499], [5.757, 1.755, 23.934], [5.801, 8.487, 20.384], [2.26, 7.003, 23.923], [0.387, 4.052, 19.523], [5.762, 7.006, 23.925], [4.011, 5.711, 23.554], [2.055, 3.57, 16.349], [4.008, 4.238, 22.165], [9.26, 9.81, 23.986], [9.263, 1.753, 23.934], [0.622, 6.787, 16.483], [0.781, 5.666, 18.23], [3.943, 8.533, 16.204], [2.259, 1.751, 23.936], [0.663, 7.187, 19.657], [5.759, 4.565, 23.98], [4.093, 7.436, 19.8], [6.342, 0.555, 19.167], [3.471, 4.127, 15.135], [2.26, 3.12, 22.46], [0.511, 6.962, 21.97], [4.012, 6.963, 21.97], [2.264, 9.809, 23.981], [3.515, 3.611, 17.946], [9.264, 7.004, 23.928], [7.534, 7.39, 18.623], [2.238, 8.415, 20.378], [0.512, 1.711, 21.978], [2.149, 3.26, 20.35], [5.313, 5.79, 19.562], [9.26, 3.123, 22.459], [3.917, 4.247, 19.759], [4.009, 1.712, 21.978], [5.765, 8.375, 22.451], [9.553, 8.728, 20.316], [4.014, 0.458, 23.561], [4.016, 9.491, 22.167], [7.559, 4.389, 18.614], [7.522, 9.459, 19.318], [0.512, 4.238, 22.168], [9.916, 1.485, 12.516], [9.888, 9.02, 12.527], [6.398, 9.907, 13.123], [2.83, 0.451, 13.723], [0.546, 0.092, 16.782], [8.456, 2.723, 13.75], [1.429, 1.945, 15.517], [8.129, 9.524, 17.427], [2.664, 5.949, 13.531], [9.003, 3.854, 16.281], [0.566, 8.219, 17.965], [3.85, 0.53, 19.492], [9.981, 0.19, 14.439], [8.701, 4.82, 12.293], [0.361, 3.108, 17.826], [5.439, 4.866, 16.476], [2.651, 10.044, 16.306], [1.99, 8.501, 12.524]]}, "structure_after_r2SCAN": {"cell_angstrom": [10.5, 10.5, 29.0], "elements": "O O O Si O Si O Si O O O Si Si O Si O Si O O Si O O O Si Si O O O Si Si O Si O Si O Si O Si O Si O O Si O Si O O O O Si O O O O O O O O O O Si O Si O Si O O O O O Si O O O O O Hf O Hf Hf Hf Hf O O O O Hf O O Hf O O Hf O O Hf O O Hf O O O Hf O O O O Hf O Hf Hf O O O Hf O Hf O Hf O Hf O O Hf O O O O O O O O O O Hf Hf O Hf O Hf O O Hf O Nd O Nd Ba Nd O O O Ba Nd O Ba O O O Ba O O", "tags": "000101100101110000010110110111000110101010011011010010101100001101010001111121112211212122222212221121112121221222111212111222212112112122122112111111111111111111", "positions_angstrom": [[5.747, 2.725, 7.358], [1.735, 3.892, 5.389], [0.318, 4.396, 7.536], [6.488, 2.805, 8.804], [6.294, 5.914, 7.218], [5.079, 2.916, 11.612], [1.822, 3.834, 9.655], [0.259, 4.372, 5.908], [9.318, 0.576, 5.128], [7.355, 5.316, 14.357], [5.131, 6.697, 5.122], [0.525, 8.303, 11.69], [0.851, 4.93, 8.941], [1.451, 1.909, 11.577], [8.843, 1.992, 5.788], [10.344, 5.91, 5.505], [7.461, 5.685, 8.32], [9.013, 8.357, 5.767], [1.593, 8.544, 7.492], [6.897, 8.212, 10.138], [6.5, 4.325, 5.167], [5.645, 8.92, 9.391], [0.108, 8.64, 14.904], [5.953, 2.95, 5.769], [1.646, 7.94, 8.995], [6.567, 8.199, 11.688], [3.918, 0.04, 8.354], [10.076, 5.156, 9.926], [10.116, 5.292, 11.537], [4.245, 8.962, 8.673], [9.634, 3.344, 5.298], [9.035, 6.769, 5.969], [1.346, 0.962, 8.16], [1.995, 3.351, 11.202], [6.176, 3.834, 12.428], [6.416, 5.857, 5.589], [0.508, 8.408, 10.045], [2.049, 9.017, 6.009], [7.201, 1.375, 9.09], [10.226, 0.905, 8.191], [7.205, 6.697, 9.575], [4.352, 7.884, 7.461], [3.193, 3.701, 6.117], [1.644, 6.328, 8.833], [7.573, 4.243, 13.197], [0.735, 9.336, 5.152], [3.065, 8.397, 9.628], [3.543, 3.636, 11.686], [9.304, 1.963, 7.357], [8.139, 0.452, 10.05], [8.743, 6.346, 7.542], [9.842, 10.011, 7.464], [0.916, 4.365, 12.036], [4.4, 3.028, 5.204], [8.042, 9.357, 9.796], [3.531, 5.275, 6.598], [5.455, 3.06, 10.018], [5.005, 1.433, 12.205], [7.236, 1.981, 5.453], [2.794, 10.474, 6.116], [9.833, 9.723, 5.864], [7.792, 6.409, 5.014], [9.572, 9.402, 13.95], [7.927, 0.864, 11.594], [3.943, 6.858, 6.224], [9.693, 0.932, 9.725], [7.516, 4.09, 8.637], [-0.013, 6.764, 12.05], [2.828, 7.73, 5.411], [3.059, 2.506, 7.239], [2.815, 0.906, 7.469], [5.749, 7.564, 15.986], [8.758, 1.138, 18.77], [4.237, 9.037, 17.862], [2.724, 6.442, 19.45], [9.409, 3.274, 19.984], [0.551, 6.301, 23.178], [5.649, 3.636, 19.86], [10.274, 0.975, 20.003], [7.609, 8.063, 16.192], [2.302, 8.965, 22.073], [7.55, 6.302, 23.178], [0.684, 5.21, 15.254], [9.685, 6.247, 19.815], [7.551, 7.554, 21.594], [8.043, 8.974, 14.296], [9.3, 8.965, 22.076], [2.619, 7.255, 15.618], [7.548, 4.83, 21.79], [5.797, 3.714, 22.08], [0.549, 10.08, 21.79], [9.299, 5.154, 23.605], [7.552, 1.049, 23.184], [7.548, 2.303, 21.602], [9.056, 6.676, 16.178], [0.55, 1.048, 23.184], [5.805, 10.402, 23.606], [2.3, 5.152, 23.608], [7.375, 2.738, 18.828], [1.129, 0.923, 18.747], [7.553, 10.083, 21.787], [7.218, 2.924, 16.917], [7.622, 6.343, 19.552], [4.625, 9.484, 14.206], [5.795, 2.346, 23.556], [5.854, 8.99, 20.017], [2.298, 7.594, 23.546], [0.346, 4.484, 19.166], [5.8, 7.597, 23.548], [4.049, 6.301, 23.176], [1.966, 3.84, 16.028], [4.047, 4.828, 21.788], [9.298, 10.4, 23.608], [9.302, 2.344, 23.556], [0.605, 7.082, 16.16], [0.835, 6.049, 17.926], [3.91, 8.724, 15.923], [2.298, 2.342, 23.559], [0.804, 7.603, 19.327], [5.798, 5.156, 23.602], [4.194, 7.915, 19.447], [6.276, 1.01, 18.917], [3.397, 4.281, 14.799], [2.298, 3.711, 22.083], [0.55, 7.553, 21.593], [4.05, 7.554, 21.593], [2.303, 10.399, 23.603], [3.43, 4.005, 17.617], [9.302, 7.595, 23.55], [7.625, 7.816, 18.32], [2.336, 8.913, 19.996], [0.55, 2.301, 21.601], [2.146, 3.806, 19.983], [5.383, 6.243, 19.217], [9.298, 3.714, 22.082], [3.917, 4.734, 19.372], [4.047, 2.302, 21.601], [5.803, 8.965, 22.074], [9.441, 9.454, 19.967], [4.052, 1.049, 23.184], [4.055, 10.081, 21.79], [7.869, 4.853, 18.363], [7.526, 9.928, 18.869], [0.55, 4.828, 21.791], [9.778, 1.873, 12.519], [9.866, 9.279, 12.328], [6.358, 10.009, 12.941], [2.734, 0.534, 13.47], [0.529, 0.295, 16.506], [8.389, 3.023, 13.914], [1.36, 2.162, 15.296], [7.845, 9.882, 16.929], [2.835, 6.177, 13.228], [8.928, 4.307, 16.035], [0.545, 8.579, 17.638], [3.78, 0.948, 19.13], [9.853, 0.471, 14.265], [8.719, 4.666, 12.035], [0.209, 3.522, 17.484], [5.438, 4.881, 16.094], [2.586, 10.221, 15.977], [1.92, 8.547, 12.38]]}, "notes_on_the_results": {"known_limit": "Where our DFT code holds a lanthanide's 4f shell in the core, it uses pslibrary's PAW files with an added f projector. That projector was set by agreement with VASP, so a repeat in VASP isn't wholly independent. "}, "run_times": ["melt and quench of 2 cells with the learned potential PET-MAD, 64 runs (162 atoms): 2,136 to 4,537 s each on 4 vCPUs (AMD EPYC, Intel Xeon).", "r²SCAN relaxation in our DFT code, 128 runs (162 atoms): 134 to 1,223 s each on 16 vCPUs (AMD EPYC, Intel Xeon).", "HSE06 single point in our DFT code, 4 runs (162 atoms): 414 to 756 s each on 16 vCPUs (AMD EPYC, Intel Xeon)."]}